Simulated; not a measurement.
{"formula": "Pb5(PO4)3Cl", "space_group": "P6_3/m", "property": "spin–orbit splittings at the band edges", "method": {"name": "r²SCAN with spin–orbit coupling", "program": "dft", "known_error": "In our tests on 11 semiconductors with no atom heavier than tellurium, r²SCAN's split-off energies were typically 5% under the measured ones (in Carrier and Wei, arXiv:cond-mat/0403409), while its gaps are usually too narrow, and its spin splittings have had only one test against measurement (Sakano et al., arXiv:1205.3005)."}, "notes": ["The bands, and so the gap, were made self-consistent with spin–orbit coupling, with no atom moved.", "The crystal has an inversion, which with time reversal keeps every level twofold, so no band's spins are split.", "Coordinates of k are in the reciprocal axes of the conventional cell.", "The remaining notes are on the crystal's structure and ground state.", "The gap in r²SCAN is typically 20 to 30% too narrow, by our tests.", "With spin–orbit coupling a gap in r²SCAN is usually too narrow, so it needn't be nearer the real one than the gap without."], "caution": "The crystal's structure or ground state is in some doubt; see the notes after the results.", "values": {"r²SCAN_gap_without_the_coupling_eV": 3.83, "r²SCAN_gap_with_the_coupling_eV": 3.41, "valence_top_at": "near k = (0, 0, 0.38)", "conduction_bottom_at": "Γ", "valence_spin_splitting_meV": 0, "valence_spin_splitting_coefficient_α_eV_Å": 0, "conduction_spin_splitting_meV": 0, "conduction_spin_splitting_coefficient_α_eV_Å": 0}, "structure": {"cell": {"a": 10.041, "c": 7.312}, "sites": [["Pb", "4f", "1/3", "2/3", 0.0053], ["Pb", "6h", 0.257, 0.0108, 0.25], ["P", "6h", 0.4108, 0.3778, 0.25], ["O", "6h", 0.1417, 0.6549, 0.25], ["O", "6h", 0.5279, 0.1186, 0.25], ["O", "12i", 0.0889, 0.3612, 0.5798], ["Cl", "2b", 0, 0, 0]], "relaxed_in": "r²SCAN", "starting_structure": "a measured one from the Crystallography Open Database"}, "ground_state": {"method": "r²SCAN", "program": "dft", "energy_above_hull_meV_per_atom": 0, "magnetic_order": "none"}, "notes_on_the_results": {"notes": ["Without the coupling, neither edge is a threefold level that lies clear of the other bands, so no split-off energy is given.", "The remaining notes are on the crystal's structure and ground state.", "The ground state's band edges weren't searched for again with spin–orbit coupling, so its gap with that may be too wide."]}, "run_times": {"this_property": ["r²SCAN+SOC single point with band energies (42 atoms, 36 k-points, with a search for the band edges over many further k-points): 41 s on 16 vCPUs (AMD EPYC)."]}}